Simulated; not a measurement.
{"formula": "Ti5NbAl4", "space_group": "P4/mmm", "property": "relaxed structure and formation energy", "method": {"name": "r²SCAN", "program": "dft", "known_error": "On alloys and other crystals with few anions or none in our tests, it missed measured formation enthalpies by 0.05 eV per atom and volumes by 1.5% on average. Its competing phases and elements may have used any of our builds. Put on one zero, their energies agreed within 0.13 meV per atom in nine of ten, but about one magnetic run in fifty ended in another state."}, "notes": ["A learned potential took the relaxation's first steps, and DFT finished it. No distortion of lower symmetry was looked for, except any that an order of spins or orbitals brings, so the crystal may be unstable against one.", "The hull is built from a list of measured and predicted phases of these elements, in the same method. Most of those were relaxed by a learned potential and then loosely by DFT, which in a few left the potential's cell as it was.", "In our tests the cohesive energies of 22 transition metals missed by 0.4 eV per atom on average, and a compound carries its elements' errors in proportion.", "The states at the Fermi level are averaged over about 0.1 eV.", "A label such as Ti1 counts that element's sites, in the structure's order.", "The formation energy is relative to ω-Ti (lower in r²SCAN than its usual form), bcc Nb and fcc Al.", "Our list of phases has no other structure of this formula, so none was compared.", "r²SCAN can give a metal moments that are too large, or that the real one lacks, and can choose the wrong order."], "caution": "Some of these results are doubtful; see the notes after them.", "structure": {"cell": {"a": 3.333, "c": 14.852}, "sites": [["Ti", "1a", 0, 0, 0], ["Ti", "2g", 0, 0, 0.1952], ["Ti", "2g", 0, 0, 0.398], ["Nb", "1d", 0.5, 0.5, 0.5], ["Al", "2h", 0.5, 0.5, 0.0976], ["Al", "2h", 0.5, 0.5, 0.2967]], "relaxed_in": "r²SCAN", "before_relaxation": {"source": "a calculated one from the Alexandria database", "space_group": "P4/mmm", "cell": {"a": 3.327, "c": 14.92}, "sites": [["Ti", "1a", 0, 0, 0], ["Ti", "2g", 0, 0, 0.1943], ["Ti", "2g", 0, 0, 0.398], ["Nb", "1d", 0.5, 0.5, 0.5], ["Al", "2h", 0.5, 0.5, 0.0964], ["Al", "2h", 0.5, 0.5, 0.2973]]}}, "values": {"formation_energy_eV_per_atom": -0.302, "energy_above_hull_meV_per_atom": 92, "cohesive_energy_eV_per_atom": 4.72, "band_gap_eV": 0.0, "states_at_fermi_level_per_eV_per_atom": 0.61, "unenhanced_sommerfeld_coefficient_mJ_per_K2_per_mol_of_atoms": 1.43, "density_g_per_cm3": 4.43, "volume_Å3_per_atom": 16.5, "magnetic_order": "ferrimagnetic", "kind_of_order_is_decided_in_this_method": true, "net_moment_μB_per_formula_unit": 1.02, "dimensions_of_bonding": 3, "is_polar": false, "nearest_neighbours_Å": {"Ti–Al": 2.77, "Ti–Nb": 2.8}, "neighbours": {"Ti1": "8 Al at 2.77 Å and 6 Ti (2 at 2.90 and 4 at 3.33 Å)", "Ti2": "8 Al (4 at 2.77 and 4 at 2.80 Å) and 6 Ti (1 at 2.90, 1 at 3.01 and 4 at 3.33 Å)", "Ti3": "4 Al at 2.80 Å, 4 Nb at 2.80 Å and 6 Ti (1 at 3.01, 1 at 3.03 and 4 at 3.33 Å)", "Nb": "8 Ti at 2.80 Å, 2 Al at 3.02 Å and 4 Nb at 3.33 Å", "Al1": "8 Ti at 2.77 Å and 2 Al at 2.90 and 2.96 Å", "Al2": "8 Ti at 2.80 Å, 1 Al at 2.96 Å and 1 Nb at 3.02 Å"}, "lowest_mixture_of_other_formulas": [{"formula": "TiAl", "space_group": "P4/mmm", "share_of_atoms": 0.5, "formation_energy_eV_per_atom": -0.444, "structure_is_from": "the Materials Project"}, {"formula": "TiNbAl", "space_group": "P6_3/mmc", "share_of_atoms": 0.3, "formation_energy_eV_per_atom": -0.377, "structure_is_by_analogy": true}, {"formula": "Ti3Al", "space_group": "P6_3/mmc", "share_of_atoms": 0.2, "formation_energy_eV_per_atom": -0.296, "structure_is_from": "the Materials Project"}], "energy_above_that_mixture_meV_per_atom": 92}, "notes_on_the_results": {"notes": ["In a separate calculation of its elastic constants at 0 K, a strain lowered the structure's energy, so it came out mechanically unstable. These values are for it undistorted."]}, "run_times": {"relaxation_and_ground_state": ["The learned potential PET-MAD, first guess at the structure, which DFT may not use (10 atoms): 10 s on 4 vCPUs (Intel Xeon).", "r²SCAN single point, 6 runs (10 atoms): from 7 s (256 k-points, light settings) to 1.7 min (256 k-points, spin-polarised, light settings) on 4 vCPUs (Intel Xeon), summing to 3.6 min.", "r²SCAN single point, 6 runs (20 atoms, 128 k-points, spin-polarised, light settings): 7 to 27 s each on 16 vCPUs, summing to 84 s.", "r²SCAN relaxation (10 atoms, 256 k-points, spin-polarised, 8 steps): 43 s on 16 vCPUs (AMD EPYC).", "r²SCAN single point, 4 runs (20 atoms, 128 k-points, spin-polarised, light settings): 45 to 74 s each on 16 vCPUs, summing to 4.2 min.", "r²SCAN single point with band energies (10 atoms, 512 k-points, bands at 141 k-points, spin-polarised): 22 s on 16 vCPUs (Intel Xeon).", "Together these used 2.0 vCPU-hours."]}}